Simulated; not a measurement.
{"formula": "Ca3ZnAl3", "space_group": "C2/m", "property": "orbital make-up of the electronic states", "method": {"name": "r²SCAN, with Löwdin's projections of the states", "program": "our DFT code", "known_error": "In our tests on 61 crystals, our DFT code and VASP agreed within 0.05 eV on a centre and 1 point on a share nine times in ten, but another choice of orbitals often changes a share by 10 to 60% of itself, and typically moves a centre by 0.1 eV, or by 0.3 for an early metal's d and 0.7 for a metal's p."}, "notes": ["Our DFT code projects the states on free atoms' orbitals, made orthogonal by Löwdin's method, and our own script averages over energy, so counts and shares are approximate.", "A shell's centre is the mean energy of the middle 80% of its filled states, over all its element's atoms, and its marks are the means around their 10% and 90% points. Its count includes its share of the bonds, so a formally empty shell has one too.", "In our tests against measurement (in arXiv:1505.05245 and arXiv:2007.11150), r²SCAN put the d states of Zn and Cd 1.6 to 3.2 eV too high.", "Energies are from the Fermi level, and states are counted down to −17 eV. A shell may have gaps between its marks, so its centre is a mean and needn't be a level. Weight in a distant band can pull a mark far out, and the centre too.", "Densities of states are of both spins, and are converged to about 5%, except beside narrow peaks and in dips. Those at the Fermi level are averaged over about 0.1 eV, so beside a steep edge they take in its tail.", "The rest of the states lies in shells that aren't named, such as most elements' outer s, or in no orbital, as between the atoms. Most metals' empty p shells aren't projected on, so their neighbours' counts and shares take in part of that weight.", "The empty d shell of Ca is projected on for the shares, and not for the counts.", "The d shell of Ca is wide enough to take in part of the neighbours' states, so its weight at the Fermi level can be too high."], "values": {"filled_shells": {"Zn 3d": {"electrons_per_atom": 10.0, "centre_eV": -7.26, "lower_mark_eV": -7.4, "upper_mark_eV": -7.1}, "Al 3p": {"electrons_per_atom": 3.1, "centre_eV": -1.67, "lower_mark_eV": -4.8, "upper_mark_eV": -0.3}}, "states_at_the_fermi_level_per_eV_per_atom": 0.54, "mean_states_per_eV_per_atom_in_ranges_from_the_fermi_level": {"−1.5 to 0 eV": 0.62, "−0.3 to 0 eV": 0.71, "0 to 0.3 eV": 0.51, "0 to 1.5 eV": 0.51}, "shares_at_the_fermi_level_percent": {"Al 3p": 54, "Ca 3d": 33, "the rest": 12}, "states_at_the_fermi_level_per_eV_per_atom_of_its_element": {"Ca 3d": 0.42, "Zn 3d": 0.012, "Al 3p": 0.69}}, "structure": {"cell": {"a": 11.124, "b": 4.536, "c": 15.047, "beta": 110.51}, "sites": [["Ca", "4i", 0.0369, 0, 0.3856], ["Ca", "4i", 0.106, 0, 0.9213], ["Ca", "4i", 0.2508, 0, 0.2307], ["Zn", "4i", 0.2522, 0, 0.6028], ["Al", "4i", 0.3644, 0, 0.4594], ["Al", "4i", 0.3995, 0, 0.9218], ["Al", "4i", 0.4516, 0, 0.7629]], "relaxed_in": "r²SCAN", "starting_structure": "a calculated one from the Alexandria database"}, "ground_state": {"method": "r²SCAN", "program": "our DFT code", "energy_above_hull_meV_per_atom": 47, "magnetic_order": "none"}, "notes_on_the_results": {"notes": ["Within 1.5 eV of the Fermi level the density of states, per eV and atom and averaged over about 0.1 eV, is highest (0.77) at −0.25 eV. It stays above half of that from −1.83 to +0.47 eV, which reaches beyond those 1.5 eV. Within 1.5 eV of the Fermi level it is lowest (0.30) at +0.70 eV."]}, "run_times": {"this_property": ["Our DFT code, r²SCAN single point with density of states, 2 runs (14 atoms, 9×9×9 k-mesh, 16×16×16 k-mesh for the density of states): 4.5 to 5.5 min each on 16 vCPUs (AMD EPYC).", "Of these, the runs added for the analysis of the shells (methods run: r²SCAN) used 72 vCPU-minutes.", "Of these, the runs added for the analysis of the Fermi level (methods run: r²SCAN) used 88 vCPU-minutes.", "A calculation may also rest on runs that weren't added for it."]}}